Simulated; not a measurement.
{"formula": "Al2SiO5", "space_group": "P-1", "property": "vacancy", "of": {"defect": "O vacancy", "site": ["O", "2i", 0.0344, 0.2911, 0.0533], "charge": 0}, "method": {"name": "r²SCAN supercell, relaxed in a fixed cell", "program": "dft", "known_error": "In 25 pure metals the vacancy's energy was 0.3 eV from the measured one on average and up to 1.1 eV off, and O's in twelve oxides 0.8 eV and up to 1.9; no alloy or metallic compound was checked, and of magnetic compounds only two oxides, whose O vacancies were 0.3 and 0.9 eV too high."}, "notes": ["It is in a supercell of 128 atoms that repeats every 9.9 Å.", "In the compound the chemical potential of O is at most its element's, and wherever it is lower, the vacancy costs less by as much.", "Only the neutral defect was calculated, though in a crystal with a gap a charged one may cost less.", "An element's sites are numbered in the order in which the structure lists them.", "The remaining notes are on the crystal's structure and ground state.", "The gap in r²SCAN is typically 20 to 30% too narrow, by our tests."], "structure": {"cell": {"a": 5.572, "b": 7.126, "c": 7.851, "alpha": 74, "beta": 89.97, "gamma": 78.88}, "sites": [["Al", "2i", 0.042, 0.3246, 0.296], ["Al", "2i", 0.1405, 0.9004, 0.3864], ["Al", "2i", 0.3357, 0.1115, 0.083], ["Al", "2i", 0.4504, 0.7028, 0.6988], ["Si", "2i", 0.2065, 0.7037, 0.065], ["Si", "2i", 0.3106, 0.2912, 0.6684], ["O", "2i", 0.0344, 0.2911, 0.0533], ["O", "2i", 0.0711, 0.2823, 0.5547], ["O", "2i", 0.1392, 0.8785, 0.6307], ["O", "2i", 0.1669, 0.8914, 0.1524], ["O", "2i", 0.2558, 0.4983, 0.2309], ["O", "2i", 0.2555, 0.501, 0.7249], ["O", "2i", 0.3192, 0.1224, 0.3151], ["O", "2i", 0.3711, 0.1094, 0.8532], ["O", "2i", 0.4353, 0.7167, 0.9354], ["O", "2i", 0.4549, 0.7249, 0.4546]], "relaxed_in": "r²SCAN", "starting_structure": "a measured one from the Crystallography Open Database"}, "values": {"formation_energy_with_its_atom_put_in_its_element_eV": 6.42, "the_same_with_no_atom_moved_eV": 6.91, "element_as": "O₂ molecules", "change_of_net_moment_muB": 0.0}, "ground_state": {"method": "r²SCAN", "program": "dft", "energy_above_hull_meV_per_atom": 0, "magnetic_order": "none"}, "notes_on_the_results": {"notes": ["Of the sites that DFT relaxed, the cheapest is O1.", "Relaxing moves the nearest atoms: 1 Si by 0.20 Å inwards; 1 Al by 0.09 Å inwards.", "The crystal's gap in r²SCAN is 6.63 eV, and the vacancy leaves 2.0 electrons in it, about 1.8 eV above the valence band.", "A learned potential (PET-OMat) gave DFT its first guesses, and found no other low minimum by pushing the atoms around this vacancy. Also relaxed: O2, 0.09 eV higher (its largest move is Si's 0.21 Å and its highest filled level lies about 1.8 eV above the valence band); O10, 0.21 eV higher (its largest move is Si's 0.21 Å and its highest filled level lies about 1.8 eV above the valence band); O8, 0.23 eV higher (its largest move is Si's 0.19 Å and its highest filled level lies about 1.6 eV above the valence band); O9, 0.23 eV higher; O4, 0.33 eV higher; O5, 0.34 eV higher; O6, 0.36 eV higher; O7, 0.87 eV higher; O3, 0.97 eV higher."]}, "run_times": {"this_property": ["The learned potential PET-OMat, relaxations of a supercell with a vacancy (127 atoms, 10 defect positions): 4.8 min on 16 vCPUs (AMD EPYC).", "r²SCAN relaxation in a fixed cell, 11 runs (8 k-points): from 2.0 min to 5.8 min (both of those: 127 atoms, 5 steps) on 16 vCPUs (AMD EPYC), summing to 35 min.", "r²SCAN single point, 34 runs: from 4 s (32 atoms, 32 k-points) to 4.3 min (127 atoms, 8 k-points, spin-polarised) on 16 vCPUs, summing to 52 min.", "Together these used 25 vCPU-hours.", "Its runs, timed or not, include those on the perfect crystal, but not any shared ones behind its element's energy."]}}